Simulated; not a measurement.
{"formula": "BiZrS2", "space_group": "C2/c", "property": "plasma frequency and Fermi velocity", "method": {"name": "r²SCAN", "program": "The DFT code and BoltzTraP2 26.3.1", "known_error": "In our tests on 28 metals, its plasma frequencies missed the measured ones by 13% in the median and were mostly too high, most of all in the magnets Fe and FeSn, at 1.7 and 2.6 times the measured."}, "notes": ["BoltzTraP2 interpolated the bands from 6468 irreducible k-points. The sums over the Fermi surface are at 300 K, without spin–orbit coupling. The plasma frequency is Drude's, unscreened. All electrons are taken to have one mean free path λ, which isn't calculated. Correlations that make electrons heavier are left out."], "structure": {"cell": {"a": 17.7, "b": 3.567, "c": 6.262, "beta": 96.44}, "sites": [["Bi", "4e", 0, 0.1624, 0.25], ["Zr", "4c", 0.25, 0.25, 0], ["S", "8f", 0.1628, 0.247, 0.3041]], "relaxed_in": "r²SCAN", "starting_structure": "a calculated one from the Alexandria database"}, "values": {"plasma_frequency_eV": 4.81, "rms_fermi_velocity_1e5_m_per_s": 6.75, "resistivity_times_mean_free_path_1e-16_ohm_m2": 15.6, "lowest_plasma_frequency_eV": 3.98, "highest_plasma_frequency_eV": 5.25, "resistivity_times_mean_free_path_along_best_axis_1e-16_ohm_m2": 13.3, "resistivity_times_mean_free_path_along_worst_axis_1e-16_ohm_m2": 21.5}, "ground_state": {"method": "r²SCAN", "program": "dft", "energy_above_hull_meV_per_atom": 115, "magnetic_order": "none"}, "notes_on_the_results": {"notes": ["The plasma frequency is 5.25 eV along c, 5.11 along b and 3.98 normal to the bc plane, with a root mean square of 4.81. On their own k-mesh, these sums have 0.48 states per eV and atom at the Fermi level.", "The resistivity times λ is 13.3 × 10⁻¹⁶ Ω m² along c, 14.3 along b and 21.5 normal to the bc plane, with a harmonic mean of 15.6."]}, "run_times": {"this_property": ["r²SCAN single point with band energies, 13 runs (8 atoms, 288 k-points): from 12 s (bands at 113 k-points) to 41 s (bands at 1,617 k-points) on 16 vCPUs (Intel Xeon), summing to 5.5 min.", "BoltzTraP2, band interpolation and Boltzmann transport, 4 runs (8 atoms, 4 bands): from 6 s (113 irreducible k-points) to 30 s (2,318 irreducible k-points) on 4 vCPUs (AMD EPYC), summing to 55 s.", "BoltzTraP2, band interpolation and Boltzmann transport (8 atoms, 4 bands, 6,468 irreducible k-points): 91 s on 32 vCPUs (AMD EPYC).", "Together these used 2.3 vCPU-hours."]}}